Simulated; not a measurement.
{"what": "The passage of one Ru atom through monolayer 1H-WSe₂ with a vacancy of one W and three of its Se neighbours (cut from the upper face).", "series": ["Metals through monolayer 1H-WSe₂ with a vacancy of one W and three of its Se neighbours (cut from the upper face) (the metal changes)", "Ru through openings in monolayer 1H-WSe₂ (the opening changes)"], "method": "Plane-wave PAW DFT in our DFT code, with a smooth cutoff about 450 eV, Gaussian smearing of 0.01 eV, a dipole correction and a search for lower electronic states at each minimum and top. Structures, and every value that names no other method, are from r²SCAN+rVV10 on Γ alone, at its own lattice constant. The values of HSE06+rVV10, rev-vdW-DF2, RPBE are single points at those structures, and not their own minima or saddles. HSE06's rVV10 has our DFT code's own fitted damping. RPBE has no dispersion. Each value under energies includes the change that r²SCAN+rVV10 gave on a Γ-centred 3×3 k-mesh. The periodic cell is neutral, with one guest, and the sheet free-standing, with no substrate, metal film or field. Energies are static, with no zero-point or thermal terms, and with collinear spin and no spin–orbit coupling.", "search": "The learned potential PET-MAD-S 1.6 proposed the structures: it dropped the atom on up to ten spots of each face (or of one, where they're alike) and put it at 16 random places in the sheet, all within 2.5 Å of the defect's middle. The minima and tops given here were then relaxed in r²SCAN+rVV10, with every atom free and the cell fixed, the tops by a climbing elastic band. The atom was also dropped into the widest channel, and straight over the potential's best landing, in r²SCAN+rVV10 itself. The path is the lowest over all those hops, which may be joined through copies by symmetry. Hops that looked far lower than the highest weren't climbed. No path was tried on which the atom stays behind in place of one of the sheet's, so a lower route may exist. Bands were split at their relaxed dips, which then count as stops.", "lab_check": "The barriers are unchecked, as we found no measured one for a metal's passage through a known opening. Against related measurements, mostly on supported sheets or bulk crystals, r²SCAN+rVV10 missed two of our marks. Taking a top under the free atom's energy plus 0.3 eV as passable, it gave 4 of 5 reported outcomes (3 of them inferred with DFT's help), but not the only one that was blocked, Au at bilayer silica. For K on graphene it gave a binding 46% (0.46 eV) stronger, and a height just over 7% lower, than those on graphite, against marks of 25% and 7%. It met our marks on 6 bond lengths in graphene's holes (1.2% off on average; 4 are EXAFS fits of N-doped carbon powders) and on adatoms' sites and magnetism (5 of 6 right, but not Co's site).", "known_errors": "The search can miss a lower path or minimum. A second one, with other random starts and twice the effort, moved 5 of 58 random cases' barriers by over 0.1 eV: one down by 0.4 eV (53%), and four up by 8 to 14%. Another learned potential led DFT to a barrier over 0.1 eV lower in 2 of 27 (by 4 to 5%), and to such a deeper minimum in 1 of 28 (by 7% of its binding). Cells about twice as large moved 10 barriers by 0.05 eV on average (1.5% of their mean, but 45% of the smallest), and their binding energies by up to 7%, though the cases that depend most on the k-mesh weren't among them. In 4 cases VASP, on the same structures, differed by up to 0.02 eV in the barrier (at most 8%) and up to 0.13 eV in the binding energy (29% of that one).", "definitions": "A minimum counts if the guest has pulled none of the sheet's atoms from its place and lies within 3.3 Å of the defect's axis, or else only where no other was found. A landing is the lowest such one that an atom dropped from that side relaxed into, which can lie within the sheet, or at which the proposed paths stopped at over 2.2 Å from the middle on that side, if the way from there has the same top. A barrier is the path's top over that landing, so it leaves out the energy to get away again afterwards. The binding energy is the free atom's and the empty sheet's, less that of the deepest minimum that counts, which needn't lie on the path. A height is over the sheet's middle plane, as that lies about the atom. The solid metal is hcp Ru.", "empty_sheet": {"cell": "W26Se51", "unstrained_lattice_constant_A": 3.299, "faces_are_alike": false, "widest_straight_channel_radius_to_the_nuclei_A": 1.76, "cell_moment_muB": {"r²SCAN+rVV10": 0.0, "HSE06+rVV10": 0.0, "rev-vdW-DF2": 0.0, "RPBE": 0.0}, "highest_filled_and_lowest_empty_level_from_the_upper_vacuum_eV": {"r²SCAN+rVV10": [-5.17, -4.31], "HSE06+rVV10": [-5.39, -4.2]}, "about": "This is the lowest form that was found from starts near the plain cut. One whose atoms have hopped to other sites could be lower.", "largest_move_as_the_opening_relaxed_A": 2.64, "rebuilt": "Its lowest form that was found, which is used here, has moved one Se from a height of -1.7 to 0.9 Å."}, "free_atom_moment_muB": {"r²SCAN+rVV10": 4.0, "HSE06+rVV10": 4.0, "rev-vdW-DF2": 4.0, "RPBE": 4.0}, "outcome": "The lowest drop from below turned the rebuilt opening over, by moving one of its atoms across the sheet. The guest can pass without that, so the lower landing is taken instead as another drop's minimum, which has about the same energy in r²SCAN+rVV10 on the coarser k-mesh. From above the atom relaxes as far as it does from below, so no barrier was found on the way in. What holds it back is the depth of its minimum. From below, another drop stopped further out, at a height of -0.7 Å and 0.7 eV higher in r²SCAN+rVV10, and the hop in from there wasn't climbed. In r²SCAN+rVV10 the opening holds the atom 4.8 eV more tightly than the perfect sheet does, so getting away costs more than passing.", "energies": {"barrier_from_above_eV": {"r²SCAN+rVV10": 0.0}, "barrier_from_below_eV": {"r²SCAN+rVV10": 0.0}, "binding_energy_eV": {"r²SCAN+rVV10": 6.98, "HSE06+rVV10": 6.58, "rev-vdW-DF2": 7.47, "RPBE": 6.5}, "deepest_minimum_over_the_solid_metal_eV": {"r²SCAN+rVV10": -0.31}, "deepest_minimum_over_an_adatom_on_the_perfect_sheet_eV": {"r²SCAN+rVV10": -4.81, "HSE06+rVV10": -4.63, "rev-vdW-DF2": -4.96, "RPBE": -4.9}}, "agreement": {"binding_energy": "The 4 functionals span 0.97 eV (14% of r²SCAN+rVV10's value), and agree on the sign."}, "landing_from_above": {"height_A": -0.04, "nearest_neighbours_A": {"Se": [2.41, 2.41, 2.45], "W": [2.84, 2.84, 3.21, 3.21]}, "guest_hirshfeld_moment_muB": 0.4, "guest_bader_charge_e": 0.01, "largest_move_of_a_sheet_atom_A": 0.57, "cell_moment_muB": {"r²SCAN+rVV10": 2.0, "HSE06+rVV10": 2.0, "rev-vdW-DF2": 2.0, "RPBE": 2.0}, "highest_filled_and_lowest_empty_level_from_the_upper_vacuum_eV": {"r²SCAN+rVV10": [-5.18, -4.72], "HSE06+rVV10": [-5.46, -4.61]}}, "landing_from_below": {"height_A": -0.04, "nearest_neighbours_A": {"Se": [2.41, 2.41, 2.45], "W": [2.84, 2.84, 3.21, 3.21]}, "guest_hirshfeld_moment_muB": 0.4, "guest_bader_charge_e": 0.01, "largest_move_of_a_sheet_atom_A": 0.57, "cell_moment_muB": {"r²SCAN+rVV10": 2.0, "HSE06+rVV10": 2.0, "rev-vdW-DF2": 2.0, "RPBE": 2.0}, "highest_filled_and_lowest_empty_level_from_the_upper_vacuum_eV": {"r²SCAN+rVV10": [-5.18, -4.72], "HSE06+rVV10": [-5.46, -4.61]}}, "structures": {"about": "Cartesian positions in Å, from r²SCAN+rVV10, of the guest and of 24 of the sheet's atoms about its way.", "cell": [[14.846, 8.572, 0.0], [-14.846, 8.572, 0.0], [0.0, 0.0, 17.0]], "empty": ["W 3.30 0.01 -0.01", "Se -3.05 1.76 1.53", "Se -3.29 1.90 -1.81", "Se 1.18 -0.68 0.91", "W -1.62 2.91 -0.21", "Se 0.07 1.68 -1.38", "Se -1.61 4.69 1.58", "Se -1.66 4.81 -1.79", "W 1.68 2.93 -0.11", "Se 3.20 1.92 1.63", "Se 3.30 1.84 -1.72", "Se 1.62 4.75 1.62", "Se 1.69 4.78 -1.76", "W -1.69 -2.92 -0.11", "Se -0.06 -3.73 1.63", "Se 0.05 -3.77 -1.72", "W 1.64 -2.86 -0.01", "Se 3.24 -3.79 1.67", "Se -3.30 -3.78 1.62", "Se -3.30 -3.86 -1.76", "Se -4.87 -0.95 1.58", "Se -5.00 -0.96 -1.79", "W -3.34 -0.05 -0.21", "Se -1.42 -0.90 -1.38"], "landing_from_above": ["Ru -0.35 0.20 -0.07", "W 3.21 -0.03 0.03", "Se -3.02 1.75 1.53", "Se -3.28 1.90 -1.79", "Se 1.30 -0.75 1.46", "W -1.52 2.78 -0.20", "Se 0.05 1.79 -1.84", "Se -1.59 4.63 1.55", "Se -1.66 4.75 -1.78", "W 1.54 2.80 -0.14", "Se 3.16 1.91 1.62", "Se 3.24 1.80 -1.69", "Se 1.59 4.67 1.57", "Se 1.67 4.73 -1.75", "W -1.66 -2.73 -0.14", "Se -0.07 -3.69 1.62", "Se 0.06 -3.71 -1.69", "W 1.63 -2.76 0.03", "Se 3.22 -3.77 1.70", "Se -3.25 -3.71 1.57", "Se -3.26 -3.81 -1.75", "Se -4.80 -0.94 1.55", "Se -4.95 -0.94 -1.78", "W -3.17 -0.07 -0.20", "Se -1.52 -0.94 -1.84"], "landing_from_below": ["Ru -0.35 0.20 -0.08", "W 3.21 -0.03 0.03", "Se -3.02 1.75 1.53", "Se -3.28 1.90 -1.79", "Se 1.30 -0.75 1.47", "W -1.52 2.78 -0.20", "Se 0.05 1.79 -1.84", "Se -1.59 4.63 1.55", "Se -1.66 4.75 -1.78", "W 1.54 2.80 -0.14", "Se 3.16 1.91 1.62", "Se 3.24 1.80 -1.69", "Se 1.59 4.67 1.57", "Se 1.67 4.73 -1.75", "W -1.66 -2.73 -0.14", "Se -0.07 -3.69 1.62", "Se 0.06 -3.71 -1.69", "W 1.63 -2.76 0.03", "Se 3.22 -3.77 1.70", "Se -3.25 -3.71 1.57", "Se -3.26 -3.81 -1.75", "Se -4.80 -0.94 1.55", "Se -4.95 -0.94 -1.78", "W -3.17 -0.07 -0.20", "Se -1.52 -0.94 -1.84"]}, "run_times": ["relaxation with r²SCAN+rVV10 in our DFT code (3 atoms): 8 s on 8 vCPUs (AMD EPYC).", "starting structures, relaxed by the learned potential PET-MAD-S 1.6 (77 atoms): 71 s on 4 vCPUs (AMD EPYC).", "r²SCAN+rVV10 relaxations in our DFT code, with searches for lower electronic states, 34 runs (77 to 78 atoms): 154 to 1,343 s each on 16 vCPUs (AMD EPYC, Intel Xeon).", "a search for resting places and paths, by the learned potential PET-MAD-S 1.6 (78 atoms): 328 s on 8 vCPUs (AMD EPYC).", "single points in our DFT code, with searches for lower electronic states, by r²SCAN+rVV10, rev-vdW-DF2, RPBE, 4 runs (1 to 78 atoms): 30 to 1,555 s each on 16 vCPUs (AMD EPYC, Intel Xeon).", "HSE06+rVV10 single point in our DFT code, started from r²SCAN+rVV10's, with searches for lower electronic states, 3 runs (1 to 78 atoms): 26 to 64 s each on one H200.", "HSE06+rVV10 single point in our DFT code, started from r²SCAN+rVV10's, with searches for lower electronic states (78 atoms): 73 s on one H100.", "r²SCAN+rVV10 relaxation of the solid metal in our DFT code (2 atoms): 10 s on 8 vCPUs (AMD EPYC)."]}